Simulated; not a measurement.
{"formula": "Gd3MoO7", "space_group": "Pnma", "property": "Mössbauer parameters", "of": {"nucleus": "155Gd"}, "method": {"name": "r²SCAN", "program": "dft", "known_error": "In our tests its isomer shifts missed 17 measured ones by 0.02 mm/s on average, of a range of 0.7."}, "notes": ["The parameters are for atoms at rest. Velocities are for the γ ray of 86.5 keV. They are calculated without the U, on the structure and in the magnetic order that r²SCAN+U gave. The coupling is eQVzz, for the ground level's tabulated quadrupole moment Q of +1270 mb (Stone, IAEA, INDC(NDS)-0833, 2021). A site's number counts its element's sites in the structure's order.", "The isomer shift is against a source in SmPd₃, from the density at the nucleus by a straight line that is fitted to the measured shifts of 17 sites. Thirteen of those sites are in closely related silicides, and none is in an oxide. In our tests on three metals, Vzz was 0.4 to 1.6 times the measured one.", "Spin–orbit coupling is left out, which can move the gradients at and beside Gd. In our tests it moved some heavy elements' by next to nothing, and Bi's in Bi₂Se₃ by over half.", "The gradients are those of the magnetic state, whose order, uneven filling of the orbitals or slight distortion can give a site a gradient or an asymmetry that the structure's symmetry forbids.", "The remaining notes are on the crystal's structure and ground state.", "The gap in r²SCAN+U may be too narrow, but a U on Mo or W can also open a gap in a crystal that is really a metal.", "r²SCAN+U can choose the wrong magnetic order, or give one to a crystal that really has none."], "caution": "The crystal's structure or ground state is in some doubt; see the notes after the results.", "structure": {"cell": {"a": 7.396, "b": 10.666, "c": 7.543}, "sites": [["Gd", "4c", 0.017, 0.25, 0.2], ["Gd", "8d", 0.2466, 0.5256, 0.0417], ["Mo", "4c", 0.4959, 0.25, 0.7548], ["O", "4c", 0.2449, 0.25, 0.6505], ["O", "8d", 0.0398, 0.1262, 0.9498], ["O", "8d", 0.0454, 0.6086, 0.3952], ["O", "8d", 0.2396, 0.6164, 0.7684]], "relaxed_in": "r²SCAN+U (U = 2.7 eV on Mo)", "starting_structure": "a calculated one from the Alexandria database"}, "values": {"sites": {"Gd1": {"isomer_shift_mm_per_s": 0.54, "quadrupole_coupling_mm_per_s": 10.41, "Vzz_1e21_V_per_m2": 23.6, "asymmetry": 0.36, "Vzz_axis": "along c"}, "Gd2": {"isomer_shift_mm_per_s": 0.54, "quadrupole_coupling_mm_per_s": -7.58, "Vzz_1e21_V_per_m2": -17.2, "asymmetry": 0.76, "Vzz_axis": "at 27° to its shortest bond (to O)"}}, "mean_isomer_shift_mm_per_s": 0.54}, "ground_state": {"method": "r²SCAN+U", "program": "dft", "energy_above_hull_meV_per_atom": 3, "magnetic_order": "ferrimagnetic"}, "notes_on_the_results": {"notes": ["No hyperfine field is given, since in our tests at Eu and Gd its contact part was 3 to 8 times the whole measured field.", "The remaining notes are on the crystal's structure and ground state.", "The electrons with a U may settle in several states, and this is the lowest that a search found in this cell."]}, "run_times": {"this_property": ["r²SCAN single point, 2 runs (44 atoms, spin-polarised): 74 s (3×3×3 k-mesh) and 2.5 min (72 k-points) on 16 vCPUs.", "r²SCAN single point with electric field gradients (44 atoms, 72 k-points, spin-polarised): 2.1 min on 16 vCPUs (AMD EPYC).", "Together these used 92 vCPU-minutes."]}}